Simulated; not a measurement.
{"formula": "YRu2Ga3", "space_group": "Cmcm", "property": "plasma frequency and Fermi velocity", "method": {"name": "r²SCAN", "program": "The DFT code and BoltzTraP2 26.3.1", "known_error": "In our tests on 28 metals, its plasma frequencies missed the measured ones by 13% in the median and were mostly too high, most of all in the magnets Fe and FeSn, at 1.7 and 2.6 times the measured."}, "notes": ["BoltzTraP2 interpolated the bands from 3103 irreducible k-points. The sums over the Fermi surface are at 300 K, without spin–orbit coupling. The plasma frequency is Drude's, unscreened. All electrons are taken to have one mean free path λ, which isn't calculated. Correlations that make electrons heavier are left out."], "values": {"plasma_frequency_eV": 3.7, "rms_fermi_velocity_1e5_m_per_s": 4.06, "resistivity_times_mean_free_path_1e-16_ohm_m2": 15.9, "lowest_plasma_frequency_eV": 3.06, "highest_plasma_frequency_eV": 4.33, "resistivity_times_mean_free_path_along_best_axis_1e-16_ohm_m2": 11.4, "resistivity_times_mean_free_path_along_worst_axis_1e-16_ohm_m2": 22.9}, "structure": {"cell": {"a": 9.259, "b": 7.761, "c": 5.773}, "sites": [["Y", "4c", 0, 0.1426, 0.25], ["Ru", "8e", 0.2812, 0, 0], ["Ga", "4c", 0, 0.521, 0.25], ["Ga", "8g", 0.1747, 0.7763, 0.25]], "relaxed_in": "r²SCAN", "starting_structure": "a calculated one from the Alexandria database"}, "ground_state": {"method": "r²SCAN", "program": "dft", "energy_above_hull_meV_per_atom": 43, "magnetic_order": "none"}, "notes_on_the_results": {"notes": ["The plasma frequency is 4.33 eV along c, 3.58 along b and 3.06 along a, with a root mean square of 3.70. On their own k-mesh, these sums have 0.55 states per eV and atom at the Fermi level.", "The resistivity times λ is 11.4 × 10⁻¹⁶ Ω m² along c, 17.5 along b and 22.9 along a, with a harmonic mean of 15.9."]}, "run_times": {"this_property": ["r²SCAN single point with band energies, 11 runs (12 atoms, 200 k-points): from 12 s (bands at 75 k-points) to 31 s (bands at 1,035 k-points) on 16 vCPUs (AMD EPYC), summing to 3.5 min.", "BoltzTraP2, band interpolation and Boltzmann transport, 5 runs (12 atoms, 9 bands): from 4 s (75 irreducible k-points) to 69 s (3,103 irreducible k-points) on 4 vCPUs (AMD EPYC), summing to 94 s.", "Together these used 62 vCPU-minutes."]}}